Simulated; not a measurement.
{"formula": "C32H28N6NiO4", "space_group": "P-1", "property": "band gap", "method": {"name": "HSE06, without phonons or spin–orbit coupling", "program": "dft", "known_error": "In our tests on 44 magnetic insulators of 3d metals, HSE06 missed the measured gap, mostly an edge of absorption, by 0.7 eV on average, and was usually too wide."}, "notes": ["The least direct gap is taken within one spin.", "The nitrite ion also absorbs light near 3.5 eV, by an excitation within the ion, which a band gap leaves out (in water at 354 nm: Holliman et al., 2017, Sci. Rep. 7, 11105).", "HSE06's band edges were sought on its k-mesh, at points where the ground state's bands lie at or near their edges, and where its own levels pointed to a narrower gap. So a place that symmetry doesn't fix is usually taken from those bands, and is only rough.", "Excitations within a partly filled d shell can absorb light far below this gap.", "Coordinates of k are in the reciprocal axes of the conventional cell.", "The remaining notes are on the crystal's structure and ground state.", "r²SCAN+rVV10 can choose the wrong magnetic order, or give one to a crystal that really has none."], "caution": "The crystal's structure or ground state is in some doubt; see the notes after the results.", "values": {"band_gap_eV": 3.99, "gap_type": "indirect, but nearly direct", "valence_top_at": "zone-boundary point k = (0, 0.5, −0.5)", "conduction_bottom_at": "near k = (0.25, 0, 0.25)", "least_direct_gap_eV": 4.02, "least_direct_gap_at": "zone-boundary point k = (0, 0, 0.5)"}, "structure": {"cell": {"a": 6.077, "b": 7.167, "c": 15.834, "alpha": 99.79, "beta": 99.19, "gamma": 94.06}, "sites": [["N", "2i", 0.1658, 0.2155, 0.0946], ["N", "2i", 0.1751, 0.7553, 0.0798], ["N", "2i", 0.4535, 0.4308, 0.1463], ["H", "2i", 0.0263, 0.9137, 0.5733], ["H", "2i", 0.0967, 0.6595, 0.3003], ["H", "2i", 0.1575, 0.3789, 0.5277], ["H", "2i", 0.2371, 0.234, 0.3477], ["H", "2i", 0.2003, 0.8389, 0.4507], ["H", "2i", 0.2357, 0.4212, 0.7947], ["H", "2i", 0.2684, 0.8636, 0.8812], ["H", "2i", 0.2636, 0.5634, 0.6768], ["H", "2i", 0.2708, 0.5015, 0.9085], ["H", "2i", 0.3998, 0.2865, 0.0147], ["H", "2i", 0.4134, 0.036, 0.6482], ["H", "2i", 0.4049, 0.302, 0.8657], ["H", "2i", 0.4283, 0.178, 0.4628], ["H", "2i", 0.4669, 0.9928, 0.1981], ["Ni", "1a", 0, 0, 0], ["C", "2i", 0.0018, 0.199, 0.2282], ["C", "2i", 0.0675, 0.183, 0.3154], ["C", "2i", 0.081, 0.9007, 0.6405], ["C", "2i", 0.1614, 0.2816, 0.1815], ["C", "2i", 0.2158, 0.8724, 0.8134], ["C", "2i", 0.2591, 0.6498, 0.3383], ["C", "2i", 0.298, 0.9694, 0.6823], ["C", "2i", 0.3182, 0.7513, 0.4228], ["C", "2i", 0.3204, 0.3687, 0.5653], ["C", "2i", 0.3403, 0.4197, 0.2142], ["C", "2i", 0.3425, 0.3085, 0.0763], ["C", "2i", 0.3532, 0.44, 0.8556], ["C", "2i", 0.3644, 0.9542, 0.7688], ["C", "2i", 0.3793, 0.4719, 0.6497], ["C", "2i", 0.4093, 0.5357, 0.3013], ["C", "2i", 0.4718, 0.2575, 0.5288], ["O", "2i", 0.0105, 0.1841, 0.9115], ["O", "2i", 0.267, 0.8326, 0.0262]], "relaxed_in": "r²SCAN+rVV10", "starting_structure": "a measured one from the Crystallography Open Database"}, "ground_state": {"method": "r²SCAN+rVV10", "program": "dft", "energy_above_hull_meV_per_atom": 264, "band_gap_eV": 2.33, "magnetic_order": "ferromagnetic", "kind_of_order_is_decided_in_this_method": false}, "notes_on_the_results": {"notes": ["Both edges belong to the majority spin.", "The remaining notes are on the crystal's structure and ground state.", "The magnetic order is undecided, since the lowest states are too close to rank with confidence."]}, "run_times": {"this_property": ["HSE06 single point with band energies (71 atoms, 12 k-points, bands at 6 k-points, spin-polarised): 2.1 min on 32 vCPUs (Intel Xeon)."]}}